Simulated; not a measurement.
{"formula": "La6AuSn2", "space_group": "P-62m", "property": "relaxed structure and formation energy", "method": {"name": "r²SCAN", "program": "our DFT code", "known_error": "On alloys and other crystals with few anions or none in our tests, it missed measured formation enthalpies by 0.05 eV per atom and volumes by 1.5% on average. Its competing phases and elements may have used any of our builds. Put on one zero, their energies agreed within 0.13 meV per atom in nine of ten, but about one magnetic run in fifty ended in another state."}, "notes": ["A learned potential took the relaxation's first steps, and DFT finished it. No distortion of lower symmetry was looked for, except any that an order of spins or orbitals brings, so the crystal may be unstable against one.", "The values with spin–orbit coupling rest on a further run, with no atom moved and the spins started along c. All the others leave it out. In our tests on six compounds, our DFT code and VASP differed by 0.01 eV per atom on average in the coupling's effect on the formation energy.", "The hull is built from a list of measured and predicted phases of these elements, in the same method. Most of those were relaxed by a learned potential and then loosely by DFT, which in a few left the potential's cell as it was.", "In our tests the cohesive energies of 22 transition metals missed by 0.4 eV per atom on average, and a compound carries its elements' errors in proportion.", "The states at the Fermi level are averaged over about 0.1 eV.", "A label such as La1 counts that element's sites, in the structure's order.", "The formation energy is relative to double hcp La, fcc Au and grey Sn.", "Our list of phases has no other structure of this formula, so none was compared.", "r²SCAN puts grey tin, the reference for Sn, about 0.1 eV per atom too far below white tin, the metal (against the real difference in Mehl et al., arXiv:2010.07168). So a metal's formation energy can be about 0.1 eV too high for each Sn atom, as our fit to measured intermetallics also finds, with a wide scatter. That changes its energy above the hull only where elemental Sn is a competing phase.", "r²SCAN can give a metal moments that are too large, or that the real one lacks, and can choose the wrong order."], "values": {"formation_energy_eV_per_atom": -0.696, "energy_above_hull_meV_per_atom": 14, "cohesive_energy_eV_per_atom": 4.42, "band_gap_eV": 0.0, "states_at_fermi_level_per_eV_per_atom": 0.73, "unenhanced_sommerfeld_coefficient_mJ_per_K2_per_mol_of_atoms": 1.71, "density_g_per_cm3": 7.06, "volume_Å3_per_atom": 33.15, "magnetic_order": "ferromagnetic", "kind_of_order_is_decided_in_this_method": true, "net_moment_μB_per_formula_unit": 3.12, "formation_energy_with_spin_orbit_eV_per_atom": -0.709, "band_gap_with_spin_orbit_eV": 0.0, "states_at_fermi_level_with_spin_orbit_per_eV_per_atom": 0.71, "dimensions_of_bonding": 3, "is_polar": false, "nearest_neighbours_Å": {"La–Au": 3.13, "La–Sn": 3.34}, "neighbours": {"La1": "4 Sn at 3.47 Å, 1 Au at 3.59 Å and 6 La (2 at 3.73 and 4 at 3.87 Å)", "La2": "2 Au at 3.13 Å, 2 Sn at 3.34 Å and 8 La (4 at 3.73 and 4 at 3.87 Å)", "Au": "9 La (6 at 3.13 and 3 at 3.59 Å) [tricapped trigonal prism]", "Sn": "9 La (3 at 3.34 and 6 at 3.47 Å)"}, "lowest_mixture_of_other_formulas": [{"formula": "La5AuSn2", "space_group": "Pnma", "share_of_atoms": 0.889, "formation_energy_eV_per_atom": -0.799, "structure_is_by_analogy": true}, {"formula": "La", "share_of_atoms": 0.111}], "energy_above_that_mixture_meV_per_atom": 14}, "structure": {"cell": {"a": 8.709, "c": 4.542}, "sites": [["La", "3f", 0.4125, 0, 0], ["La", "3g", 0.7524, 0, 0.5], ["Au", "1a", 0, 0, 0], ["Sn", "2d", "1/3", "2/3", 0.5]], "relaxed_in": "r²SCAN", "before_relaxation": {"source": "a calculated one from the Alexandria database", "space_group": "P-62m", "cell": {"a": 8.705, "c": 4.441}, "sites": [["La", "3f", 0.4136, 0, 0], ["La", "3g", 0.7478, 0, 0.5], ["Au", "1a", 0, 0, 0], ["Sn", "2d", "1/3", "2/3", 0.5]]}}, "notes_on_the_results": {"notes": ["The relaxed crystal is itself among the listed phases, one from Alexandria."]}, "run_times": {"relaxation_and_ground_state": ["The learned potential PET-MAD, first guess at the structure, which DFT may not use (9 atoms): 11 s on 4 vCPUs (AMD EPYC).", "Our DFT code, r²SCAN single point, 5 runs (9 atoms): from 17 s (128 k-points, light settings) to 91 s (396 k-points, spin-polarised) on 4 vCPUs (AMD EPYC), summing to 4.1 min.", "Our DFT code, r²SCAN single point, 4 runs (spin-polarised, light settings): from 67 s (18 atoms, 64 k-points) to 2.6 min (18 atoms, 4×4×4 k-mesh) on 16 vCPUs (AMD EPYC), summing to 6.9 min.", "Our DFT code, r²SCAN relaxation, 4 runs (spin-polarised): from 36 s (9 atoms, 225 k-points, 5 steps) to 2.6 min (18 atoms, 72 k-points, 4 steps) on 16 vCPUs (AMD EPYC), summing to 7.0 min.", "Our DFT code, r²SCAN single point (18 atoms, 4×4×4 k-mesh, spin-polarised, light settings): 2.9 min on 4 vCPUs (AMD EPYC).", "Our DFT code, r²SCAN single point with band energies (9 atoms, 396 k-points, bands at 98 k-points, spin-polarised): 46 s on 16 vCPUs (AMD EPYC).", "Our DFT code, r²SCAN single point with density of states (9 atoms, 112 k-points, 896-point k-mesh for the density of states, spin-polarised): 28 s on 16 vCPUs (AMD EPYC).", "Our DFT code, r²SCAN+SOC single point with density of states (9 atoms, 112 k-points, 896-point k-mesh for the density of states): 82 s on 16 vCPUs (AMD EPYC).", "Together these used 4.9 vCPU-hours."]}}